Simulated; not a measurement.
{"formula": "MgCdTe2", "space_group": "P-4m2", "property": "Raman spectrum", "method": {"name": "harmonic modes at Γ, from force constants by displacements in r²SCAN+rVV10, and Born charges and Raman tensors by perturbation theory in r²SCAN, with Placzek's formula for a powder's areas at 532 nm and 300 K, off resonance", "program": "The DFT code, with our own scripts for the modes, their symmetries and their areas", "known_error": "In our tests on 40 insulators, half of 110 measured Raman lines were met within 1.4%, and nine in ten within 7%; the line of largest area was the one that is measured strongest in 8 of 10 crystals (whose spectra we took from memory), and no efficiency was set against a measured one."}, "notes": ["Strongest means of largest area. Widths aren't calculated, and a narrow line may stand taller.", "Only a few kinds of bond are examined in naming a mode's motion, so it may also stretch others.", "The values leave out spin–orbit coupling.", "The remaining notes are on the crystal's structure and ground state.", "The gap in r²SCAN+rVV10 is typically 20 to 30% too narrow, by our tests.", "With spin–orbit coupling a gap in r²SCAN+rVV10 is usually too narrow, so it needn't be nearer the real one than the gap without."], "caution": "Some of these results are doubtful; see the notes after them.", "structure": {"cell": {"a": 4.589, "c": 6.454}, "sites": [["Mg", "1a", 0, 0, 0], ["Cd", "1c", 0.5, 0.5, 0.5], ["Te", "2g", 0, 0.5, 0.2445]], "relaxed_in": "r²SCAN+rVV10", "starting_structure": "a calculated one from the Materials Project"}, "values": {"lines_allowed_by_symmetry": 6, "strongest_line_cm-1": 126, "strongest_line_percent_of_area": 89, "strongest_line_efficiency_1e-9_per_cm_per_sr": 130, "total_efficiency_1e-9_per_cm_per_sr": 150, "lines": [{"frequency_cm-1": 43, "symmetry": "E", "area_percent_of_strongest": null, "kinetic_energy_and_motion": "Te 63%, Cd 27%"}, {"frequency_cm-1": 126, "symmetry": "A1", "area_percent_of_strongest": 100, "kinetic_energy_and_motion": "Te 100%"}, {"frequency_cm-1": 137, "symmetry": "B2", "area_percent_of_strongest": 7, "kinetic_energy_and_motion": "Cd 70%, Te 29%; stretches Cd–Te"}, {"frequency_cm-1": 142, "symmetry": "E", "area_percent_of_strongest": 4, "kinetic_energy_and_motion": "Te 55%, Cd 45%; stretches Cd–Te"}, {"frequency_cm-1": 245, "symmetry": "E", "area_percent_of_strongest": "<1", "kinetic_energy_and_motion": "Mg 83%, Te 17%; stretches Mg–Te"}, {"frequency_cm-1": 260, "symmetry": "B2", "area_percent_of_strongest": 1, "kinetic_energy_and_motion": "Mg 94%; stretches Mg–Te"}], "optical_modes_by_where_symmetry_allows_them": {"Raman": "A1", "Raman and infrared": "2B2 + 3E"}, "mean_electronic_permittivity": 6.05}, "ground_state": {"method": "r²SCAN+rVV10", "program": "dft", "energy_above_hull_meV_per_atom": 3, "magnetic_order": "none"}, "notes_on_the_results": {"notes": ["Its lines under 50 cm⁻¹ aren't counted among the strongest, in the shares or in the efficiencies. They lie close to the laser's own line, and their areas go nearly as the inverse square of an unsure frequency. As calculated, and in percent of the strongest line above 50 cm⁻¹, the area is 722 at 43 cm⁻¹.", "In the vibration at 126 cm⁻¹, with the largest move of an atom taken as 0.1 Å, the first-order changes of length include +0.06 Å for Mg–Te (2.78 Å long) and −0.06 Å for Cd–Te (2.83 Å long).", "With a least direct gap of only 2.01 eV in r²SCAN+rVV10, the Raman strengths are rough, and in our test a gap of 1.2 eV gave ZnO the wrong strongest line. They grow fast as a gap narrows, so any error in the gap shows in them, and a laser of 2.33 eV that is near the real gap, or above it, gives other strengths, by resonance.", "Polar modes are given at their transverse frequencies, with only the Raman area that is scattered within about 15 cm⁻¹ of those. Their longitudinal and oblique waves scatter at other frequencies, up to 284 cm⁻¹, and are left out of the lines, the total and the shares.", "A separate calculation of its harmonic spectrum, by frozen waves, found no imaginary mode at its own wavevectors."]}, "run_times": {"this_property": ["r²SCAN+rVV10 finite-difference Γ-point phonons with their ground state (4 atoms, 108 k-points): 36 s on 4 vCPUs (AMD EPYC).", "r²SCAN DFPT permittivity and Born charges with their ground state (4 atoms, 108 k-points, further k-points of its own for the field's response): 43 s on 4 vCPUs (Intel Xeon 6975P-C).", "r²SCAN DFPT Raman tensors and χ⁽²⁾ with their ground state (4 atoms, 100 k-points, 567-point k-mesh for the density and further k-points of its own for the field's response): 63 s on 16 vCPUs (AMD EPYC).", "Together these used 22 vCPU-minutes."]}}